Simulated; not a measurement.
{"formula": "Ba6Ir2In", "space_group": "Immm", "property": "Bader charges", "method": {"name": "r²SCAN, with Bader's analysis of the density", "program": "our DFT code", "known_error": "In our tests on over 100 crystals, our DFT code's and VASP's mean charges of an element differed by 0.01 e in the median, and by about 0.3 e at most, in perchlorates, where our DFT code's match a calculation with all the electrons."}, "notes": ["Sites are numbered by element in the order of the structure's list, and are given only where an element's atoms differ by 0.05 e or more.", "A range is over the atoms of one site, which the magnetic order or its distortion makes unlike.", "A Bader charge is not an oxidation state: in a salt it's usually smaller, and in an alloy it also counts how the atoms share the space.", "Our own script averages the atoms' charges, and gives any maximum of the density on a bond between two like atoms of a non-metal or metalloid to those atoms.", "Electrons between the atoms, as in an electride, count as an atom's unless the density has a maximum there.", "The values leave out spin–orbit coupling.", "The remaining notes are on the crystal's structure and ground state.", "r²SCAN can give a metal moments that are too large, or that the real one lacks, and can choose the wrong order."], "caution": "The crystal's structure or ground state is in some doubt; see the notes after the results.", "structure": {"cell": {"a": 10.774, "b": 11.13, "c": 11.739}, "sites": [["Ba", "8l", 0, 0.2848, 0.2165], ["Ba", "8m", 0.1922, 0, 0.1776], ["Ba", "8n", 0.3011, 0.3198, 0], ["Ir", "4g", 0, 0.1159, 0], ["Ir", "4i", 0, 0, 0.3883], ["In", "2b", 0, 0.5, 0.5], ["In", "2d", 0.5, 0, 0.5]], "relaxed_in": "r²SCAN", "starting_structure": "a calculated one from the Alexandria database"}, "values": {"mean_charges_e": {"Ba": 0.89, "Ir": -1.68, "In": -1.78}, "charges_of_unlike_sites_e": {"Ba1": {"from": 0.63, "to": 0.86}, "Ba2": 0.93, "Ba3": 1.0, "Ir1": -1.63, "Ir2": -1.73, "In1": -1.83, "In2": -1.74}, "mean_basin_volumes_Å3": {"Ba": 35.6, "Ir": 36.2, "In": 61.9}, "electrons_outside_the_atoms_per_formula_unit": 0.19}, "ground_state": {"method": "r²SCAN", "program": "our DFT code", "energy_above_hull_meV_per_atom": 72, "magnetic_order": "ferromagnetic", "kind_of_order_is_decided_in_this_method": false}, "notes_on_the_results": {"notes": ["The density has maxima away from the nuclei, whose 0.19 electrons per formula unit belong to no atom.", "The remaining notes are on the crystal's structure and ground state.", "The magnetic order is undecided, since the runs disagree on how the lowest states rank.", "In its magnetic order, a distortion shifts atoms by up to 0.07 Å, which is averaged out in the structure that is given."]}, "run_times": {"this_property": ["Our DFT code, r²SCAN single point with Bader charges, with its SCF unconverged (36 atoms, 75 k-points, spin-polarised): 43 min on 16 vCPUs (Intel Xeon).", "Our DFT code, r²SCAN single point with Bader charges (36 atoms, 75 k-points, spin-polarised): 37 min on 32 vCPUs (Intel Xeon).", "Together these used 32 vCPU-hours."]}}